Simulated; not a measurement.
{"formula": "DyCu2Si2", "space_group": "I4/mmm", "property": "electric field gradients and quadrupole couplings", "method": {"name": "r²SCAN", "program": "our DFT code", "known_error": "In our tests on 74 crystals, 83 quadrupole couplings of various elements lay typically 10% from the measured ones, and within 25% four times in five, though small ones can be far off."}, "notes": ["The gradients are for atoms at rest. Vzz is the tensor's principal value of largest size. A coupling is the size of eQVzz/h, for the isotope's tabulated quadrupole moment Q (Stone, IAEA, INDC(NDS)-0833, 2021).", "In our tests on five metals of lanthanides with 4f in the core, each relaxed in both codes, our DFT code's and VASP's gradients at atoms other than the lanthanide and Pt differed by up to a quarter, and small ones and their asymmetries by more.", "Any hyperfine field from the 4f moments of Dy is left out.", "The remaining notes are on the crystal's structure and ground state.", "Dy is calculated as trivalent, with its 4f electrons held in the core, so their moment and levels are left out. Its PAW file is pslibrary's, regenerated with an added f projector that was set by agreement with VASP."], "caution": "Some of these results are doubtful; see the notes after them.", "structure": {"cell": {"a": 3.954, "c": 9.9}, "sites": [["Dy", "2a", 0, 0, 0], ["Cu", "4d", 0, 0.5, 0.25], ["Si", "4e", 0, 0, 0.3817]], "relaxed_in": "r²SCAN", "starting_structure": "a calculated one from the Materials Project"}, "values": {"sites": {"Dy": {"Vzz_1e21_V_per_m2": null}, "Cu": {"Vzz_1e21_V_per_m2": -1.36, "asymmetry": 0.0, "Vzz_axis": "along c", "isotope": "63Cu", "quadrupole_coupling_size_MHz": 7.22, "highest_NQR_line_MHz": 3.61}, "Si": {"Vzz_1e21_V_per_m2": 1.14, "asymmetry": 0.0}}}, "ground_state": {"method": "r²SCAN", "program": "our DFT code", "energy_above_hull_meV_per_atom": 0, "magnetic_order_without_4f_moments": "none"}, "notes_on_the_results": {"notes": ["In 10²¹ V/m², Vzz comes out as +2.88 (asymmetry 0.00) at Dy. That isn't given as a value, since the 4f electrons are frozen as a round shell, which leaves out their own gradient.", "By Löwdin's projections, Cu's d orbitals hold 9.69 electrons, and dxy + dx²−y² − (dxz + dyz)/2 − dz² is +0.02, with z along the axis of Vzz. These counts move charge from anions to cations, so they compare only between sites with like neighbours, and to about 0.03 electron. A positive imbalance makes Vzz more positive, but uneven p orbitals, which aren't counted, often outweigh it.", "At Si, a coarser mesh of k-points may change the gradient by up to a quarter, or by 0.04 × 10²¹ V/m² where it is small."]}, "run_times": {"this_property": ["Our DFT code, r²SCAN single point with electric field gradients, 2 runs (5 atoms): 19 s (3,087 k-points) and 30 s (5,400 k-points) on 4 vCPUs (AMD EPYC).", "Our DFT code, r²SCAN single point (5 atoms, 1,125 k-points): 10 s on 4 vCPUs (AMD EPYC).", "Together these used 3.9 vCPU-minutes."]}}